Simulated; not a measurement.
{"formula": "BiCu2O2(PO4)", "space_group": "Pnma", "property": "Bader charges", "method": {"name": "r²SCAN+U (U = 3 eV on Cu), with Bader's analysis of the density", "program": "our DFT code", "known_error": "In our tests on over 100 crystals, our DFT code's and VASP's mean charges of an element differed by 0.01 e in the median, and by about 0.3 e at most, in perchlorates, where our DFT code's match a calculation with all the electrons."}, "notes": ["Sites are numbered by element in the order of the structure's list, and are given only where an element's atoms differ by 0.05 e or more.", "A Bader charge is not an oxidation state: in a salt it's usually smaller, and in an alloy it also counts how the atoms share the space.", "Our own script averages the atoms' charges, and gives any maximum of the density on a bond between two like atoms of a non-metal or metalloid to those atoms.", "The values leave out spin–orbit coupling.", "The remaining notes are on the crystal's structure and ground state.", "In our tests on ten oxides and oxychlorides of divalent Cu, the gap in r²SCAN with a U missed measured ones by 0.4 eV on average, and was from 1.0 too narrow to 0.4 too wide.", "r²SCAN+U can choose the wrong magnetic order, or give one to a crystal that really has none.", "Where Cu is beyond divalent, the gap and the moments can be false: r²SCAN with a U gave both to LaCuO₃, whose films are paramagnetic metals (Wang et al., arXiv:2504.07369, 2025)."], "caution": "The crystal's structure or ground state is in some doubt; see the notes after the results.", "structure": {"cell": {"a": 11.819, "b": 5.17, "c": 7.818}, "sites": [["Bi", "4c", 0.1089, 0.25, 0.0247], ["Cu", "4c", 0.4116, 0.25, 0.1851], ["Cu", "4c", 0.4307, 0.25, 0.8175], ["P", "4c", 0.1977, 0.25, 0.4622], ["O", "4c", 0.2333, 0.25, 0.2739], ["O", "4c", 0.3002, 0.25, 0.579], ["O", "8d", 0.0059, 0.5039, 0.8235], ["O", "8d", 0.1239, 0.0031, 0.4933]], "relaxed_in": "r²SCAN+U (U = 3 eV on Cu)", "starting_structure": "a measured one from the Crystallography Open Database"}, "values": {"mean_charges_e": {"Bi": 1.99, "Cu": 1.26, "P": 3.86, "O": -1.4}, "charges_of_unlike_sites_e": {"O1": -1.53, "O2": -1.54, "O3": -1.17, "O4": -1.48}, "mean_basin_volumes_Å3": {"Bi": 18.9, "Cu": 9.9, "P": 2.8, "O": 13.0}}, "ground_state": {"method": "r²SCAN+U", "program": "our DFT code", "energy_above_hull_meV_per_atom": 12, "magnetic_order": "antiferromagnetic"}, "notes_on_the_results": {"notes": ["The remaining notes are on the crystal's structure and ground state.", "In its magnetic order, a distortion shifts atoms by up to 0.01 Å, which is averaged out in the structure that is given."]}, "run_times": {"this_property": ["Our DFT code, r²SCAN+U single point with Bader charges (80 atoms, 48 k-points, spin-polarised): 4.7 min on 16 vCPUs (AMD EPYC)."]}}